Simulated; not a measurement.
{"material": "GaN with Cr on 25% of the cation sites, stress-free", "series": ["GaN with 12 X on cation sites, in a cell of 48 formula units, stress-free: the element X changes", "GaN with n Cr on cation sites, in a cell of 48 formula units, stress-free: the number n changes"], "method": "Plane-wave PAW DFT in our DFT code, with static nuclei, in a neutral periodic cell of 48 formula units, Ga36Cr12N48. Structures were searched with the learned potential PET-MAD, which also proposed the steps, and relaxed on r²SCAN+rVV10's forces at the k-point (¼, ¼, ¼). Values in r²SCAN, PBEsol and LDA are each relaxed again in that functional, on its own lattice, and HSE06's are single points on the r²SCAN+rVV10 structures. Energies, gaps and charges are taken on four k-points that include Γ, after a search for lower electronic states, which also tries spin in the main method, and in the others if the gap is narrow. A gap is between the last filled and the first empty level there, a defect's included. The smooth cutoff is centred at 570 eV, or 510 eV in HSE06. The cell's size and c/a are free, and it keeps its hexagonal shape. The cations are in one fixed quasi-random arrangement. The moments of Cr start high and parallel, and there is no Hubbard U. The search for lower states seldom changes that order, though opposed moments can lie lower, and by unlike amounts in different structures. Coordinations are Hoppe's effective ones, with their weighted bond lengths. The dopants' and vacancies' sites aren't searched again in the reversed state, so it can differ in energy. Uniform reversal is a climbing elastic band on which the columns of atoms along c are held in step. The atoms are otherwise free. A barrier is its top over the starting state. That top wasn't tested for a second unstable direction, so a lower way may lie beside it. The polarisation is half the charge that a reversal moves along c, by Berry phases. Those phases, and the images' and the reversed state's energies, are at (¼, ¼, ¼). The steepest slope is the field along c at which the band's own path would run downhill throughout. Nothing is relaxed in a field, so it only estimates the intrinsic coercive field. Real films switch by nuclei and moving walls, at lower fields. The free path holds no atoms, and its barrier depends on the cell's size. It was searched with PET-MAD, on which its way between the saddles rests. The other methods have only the saddle that is highest in the main one.", "known_errors": ["The checks against measurements give mean differences, for r²SCAN+rVV10 unless another method is named. Our marks were set beforehand. A value's is in brackets, and changes between compositions or stresses have to be within 50% of their size, with 80% going the right way.", "The polarisation, against the remanent one of AlScN, AlBN, AlYN, AlGdN, GaScN and ZnMgO films: 7% off on 15 values (mark 10%); the changes are 37% off; 6 of 6 go the right way. This met our marks.", "The steepest slope of a uniform reversal's energy against its polarisation, in stress-free cells, against alloy films' coercive fields: 4.0 times as large on 9 values (mark 50%). This missed our marks. In clamped AlScN it's 6 times. Films switch by nuclei and moving walls.", "That slope's relative changes, against those of coercive fields: the changes are 39% off; 12 of 14 go the right way. This met our marks.", "Barriers have no measured values. Other dopants weren't checked, nor the effects of vacancies.", "VASP's r²SCAN+rVV10 differs by 1% on 6 barriers (of 228 meV per formula unit on average).", "In undoped crystals, on 24 barriers (of 409 meV per formula unit on average), the differences from the RPA are 3% for r²SCAN+rVV10, 4% for r²SCAN, 8% for PBEsol, 4% for LDA and 2% for HSE06.", "The free path is searched twice, the second time harder, and the lower sound one is kept. ", "Our DFT code warns that the Berry phases' mesh is coarse, but 2×2×4 k-points changed 7 polarisations by 0.2% at most.", "Another quasi-random arrangement of the dopants changed 12 uniform barriers by 4% on average, and 19 meV per formula unit at most."], "doubts": ["Some of these results are doubtful; see the notes after them."], "starting_state": {"r²SCAN+rVV10": {"a_A": 3.192, "c_A": 5.157, "c_over_a": 1.616, "mean_u": 0.3782, "least_and_most_buckling_of_a_column_A": [0.6, 0.67], "volume_per_cation_site_A3": 22.75, "by_element": {"Ga": {"coordination": 4.0, "bond_A": 1.945, "bader_charge_e": 1.66}, "Cr": {"coordination": 4.0, "bond_A": 1.954, "bader_charge_e": 1.55}, "N": {"coordination": 4.0, "bond_A": 1.947, "bader_charge_e": -1.63}}, "moment_muB": 36.0}, "gap_eV": {"r²SCAN+rVV10": 0.0, "HSE06": 1.0}}, "uniform_reversal": {"by the layered hexagonal structure": {"motion": "Each buckled layer flattens, and buckles the other way.", "barrier_meV_per_formula_unit": {"r²SCAN+rVV10": 270.7, "r²SCAN": 281.3, "PBEsol": 286.3, "LDA": 276.9, "HSE06": 246.0}, "no_polarisation": {"r²SCAN+rVV10": "The gap falls under 0.15 eV on this route.", "r²SCAN": "The gap falls under 0.15 eV on this route.", "PBEsol": "The gap falls under 0.15 eV on this route.", "LDA": "The gap falls under 0.15 eV on this route."}, "reversed_state's_energy_meV_per_formula_unit": {"r²SCAN+rVV10": 2.1, "r²SCAN": 2.1, "PBEsol": 1.4, "LDA": 0.9}, "r²SCAN+rVV10": {"images": {"energy_meV_per_formula_unit": [0.0, 8.5, 36.9, 89.7, 161.5, 235.0, 269.5, 237.5, 165.0, 91.3, 37.0, 8.7, 2.1], "largest_force_left_eV_per_A": 0.08}}, "top": {"r²SCAN+rVV10": {"a_A": 3.365, "c_A": 4.448, "c_over_a": 1.322, "mean_u": 0.5003, "least_and_most_buckling_of_a_column_A": [-0.01, 0.01], "volume_per_cation_site_A3": 21.81, "by_element": {"Ga": {"coordination": 4.1, "bond_A": 1.977, "bader_charge_e": 1.71}, "Cr": {"coordination": 4.7, "bond_A": 2.023, "bader_charge_e": 1.59}, "N": {"coordination": 4.2, "bond_A": 1.99, "bader_charge_e": -1.68}}, "moment_muB": 36.0}, "gap_eV": {"r²SCAN+rVV10": 0.18, "HSE06": 1.53}}}}, "lowest_free_path_found": {"search": "PET-MAD relaxed 10 paths, towards 1 reversed state. The one that was kept, by its r²SCAN+rVV10 top, began as the route by the layered hexagonal structure, taken by single columns. It has 22 high summits in PET-MAD, of which r²SCAN+rVV10 refined 5.", "barrier_meV_per_formula_unit": {"r²SCAN+rVV10": 108.3, "r²SCAN": 101.7, "PBEsol": 94.5, "LDA": 86.9, "HSE06": 95.9}, "r²SCAN+rVV10": {"barrier_eV_per_cell": 5.2, "barrier_over_the_lowest_uniform_one": 0.4, "columns_at_the_top": {"under a fifth of the way": 15, "on their way": 1, "over four fifths of the way": 8}}, "top": {"r²SCAN+rVV10": {"a_A": 3.201, "c_A": 5.258, "c_over_a": 1.643, "mean_u": 0.4615, "least_and_most_buckling_of_a_column_A": [-0.7, 0.71], "volume_per_cation_site_A3": 23.34, "by_element": {"Ga": {"coordination": 3.9, "bond_A": 1.941, "bader_charge_e": 1.66}, "Cr": {"coordination": 4.0, "bond_A": 1.952, "bader_charge_e": 1.55}, "N": {"coordination": 3.9, "bond_A": 1.944, "bader_charge_e": -1.63}}, "moment_muB": 36.0}, "gap_eV": {"r²SCAN+rVV10": 0.0, "HSE06": 0.8}}}, "changes": {"from": "GaN, stress-free", "the barrier to uniform reversal by the layered hexagonal structure, in meV per formula unit": {"r²SCAN+rVV10": -219.5, "r²SCAN": -214.1, "PBEsol": -181.8, "LDA": -210.1, "HSE06": -243.7, "methods_agree_on_the_sign": "yes"}, "the barrier on the lowest free path found, in meV per formula unit": {"r²SCAN+rVV10": -17.9, "r²SCAN": -18.3, "PBEsol": -24.0, "LDA": -39.7, "HSE06": -20.5, "methods_agree_on_the_sign": "yes"}}, "r²SCAN+rVV10_structure_at_the_top_by_the_layered_hexagonal_structure": {"cell_A": [[10.094, 0.0, 0.0], [0.0, 11.656, 0.0], [0.0, 0.0, 8.897]], "fractional_positions": {"Ga": "0.9953 0.0041 0.9695; 0.1676 0.2514 0.9626; 0.0042 0.1678 0.2209; 0.1727 0.4160 0.2264; 0.9932 0.0004 0.4691; 0.1701 0.2471 0.4766; 0.9979 0.1691 0.7179; 0.1647 0.4184 0.7130; 0.0020 0.4983 0.9757; 0.0015 0.6670 0.2151; 0.1629 0.9202 0.2169; 0.0014 0.5006 0.4631; 0.1601 0.7536 0.4709; 0.9960 0.6659 0.7237; 0.1605 0.9195 0.7214; 0.3345 0.1661 0.2171; 0.4946 0.4097 0.2183; 0.5060 0.2438 0.4753; 0.3324 0.5004 0.9661; 0.4996 0.7453 0.9714; 0.4995 0.9191 0.2149; 0.5018 0.7534 0.4679; 0.5020 0.9153 0.7243; 0.8407 0.2557 0.9759; 0.6709 0.1663 0.2108; 0.6692 0.0005 0.4695; 0.8354 0.2514 0.4630; 0.6764 0.1661 0.7280; 0.8343 0.4192 0.7178; 0.6631 0.4973 0.9721; 0.8313 0.7464 0.9762; 0.8323 0.9162 0.2127; 0.6637 0.4967 0.4669; 0.8318 0.7492 0.4625; 0.6696 0.6653 0.7181; 0.8316 0.9144 0.7258", "Cr": "0.1626 0.7554 0.9689; 0.3327 0.9994 0.9649; 0.5058 0.2446 0.9653; 0.3313 0.9964 0.4742; 0.3368 0.1695 0.7214; 0.4999 0.4121 0.7198; 0.3331 0.6703 0.2202; 0.3367 0.5023 0.4734; 0.3308 0.6709 0.7177; 0.6654 0.0007 0.9695; 0.8315 0.4200 0.2211; 0.6628 0.6614 0.2209", "N": "0.9973 0.0020 0.2170; 0.1722 0.2497 0.2206; 0.0018 0.1659 0.4682; 0.1687 0.4141 0.4719; 0.9949 0.0029 0.7222; 0.1617 0.2520 0.7177; 0.0021 0.1702 0.9711; 0.1694 0.4176 0.9664; 0.0099 0.5001 0.2219; 0.1642 0.7542 0.2062; 0.9999 0.6673 0.4691; 0.1565 0.9170 0.4701; 0.9985 0.5005 0.7171; 0.1590 0.7527 0.7321; 0.9975 0.6623 0.9705; 0.1641 0.9248 0.9695; 0.3316 0.0015 0.2210; 0.5002 0.2457 0.2088; 0.3403 0.1653 0.4823; 0.5000 0.4070 0.4830; 0.3316 0.9960 0.7191; 0.5088 0.2454 0.7351; 0.3307 0.1659 0.9547; 0.4939 0.4169 0.9567; 0.3379 0.5011 0.2337; 0.5001 0.7529 0.2228; 0.3277 0.6769 0.4696; 0.5062 0.9207 0.4705; 0.3346 0.5048 0.7030; 0.5060 0.7469 0.7163; 0.3303 0.6644 0.9698; 0.4970 0.9093 0.9688; 0.6660 0.0003 0.2081; 0.8372 0.2492 0.2238; 0.6707 0.1644 0.4699; 0.8332 0.4188 0.4583; 0.6674 0.0002 0.7316; 0.8358 0.2552 0.7156; 0.6813 0.1701 0.9705; 0.8336 0.4199 0.9805; 0.6563 0.4907 0.2199; 0.8343 0.7498 0.2208; 0.6647 0.6636 0.4577; 0.8302 0.9158 0.4694; 0.6700 0.5017 0.7192; 0.8312 0.7489 0.7183; 0.6648 0.6631 0.9816; 0.8349 0.9121 0.9700"}}, "notes_on_the_results": {"doubts": ["In r²SCAN+rVV10 the wurtzite phase has almost no gap, for which these k-points are few.", "In images of the route by the layered hexagonal structure, our DFT code warned of changed_order, lower_energy_magnetic_state and unconfirmed_state.", "The search for electronic states lowered the top of the route by the layered hexagonal structure by 0.29 eV a cell in LDA. The lower energy is used, but the atoms weren't relaxed again in that state.", "In the top of the route by the layered hexagonal structure our DFT code warned of changed_order.", "The cell's net moment differs between the top of the route by the layered hexagonal structure and the wurtzite phase, at 0 against 34 μB in LDA, so the energy between them includes a change of spins.", "In LDA the top of the route by the layered hexagonal structure and the wurtzite phase ended in unlike magnetic orders, so the energy between them can be far from that within either order.", "The search for electronic states lowered the free path's top by 0.09 eV a cell in LDA. The lower energy is used, but the atoms weren't relaxed again in that state.", "In the free path's top our DFT code warned of changed_order and unconfirmed_state.", "The cell's net moment differs between the free path's top and the wurtzite phase, at 34 against 36 μB in PBEsol and 24 against 34 μB in LDA, so the energy between them includes a change of spins.", "In r²SCAN+rVV10 the free path's top has almost no gap, for which these k-points are few."]}, "run_times": ["one route's r²SCAN+rVV10 relaxations and elastic bands in our DFT code, with starts and steps from PET-MAD (96 atoms): 6,298 s on 8 vCPUs (Intel Xeon).", "a search for paths with PET-MAD, and its r²SCAN+rVV10 saddles in our DFT code, 2 runs (96 atoms): 4,240 to 8,433 s each on 16 vCPUs (AMD EPYC 9755, Intel Xeon 6975P-C).", "r²SCAN+rVV10 single points in our DFT code, with a search for lower electronic states and Bader charges (96 atoms): 2,733 s on 8 vCPUs (AMD EPYC 9755).", "the phases, bands and saddle relaxed again in r²SCAN, in our DFT code, with steps from PET-MAD (96 atoms): 1,857 s on 8 vCPUs (AMD EPYC 9755).", "r²SCAN single points in our DFT code, with a search for lower electronic states (96 atoms): 3,701 s on 8 vCPUs (AMD EPYC 9755).", "the phases, bands and saddle relaxed again in PBEsol, in our DFT code, with steps from PET-MAD (96 atoms): 4,056 s on 8 vCPUs (AMD EPYC 9755).", "PBEsol single points in our DFT code, with a search for lower electronic states (96 atoms): 1,323 s on 8 vCPUs (AMD EPYC 9755).", "the phases, bands and saddle relaxed again in LDA, in our DFT code, with steps from PET-MAD (96 atoms): 6,479 s on 8 vCPUs (AMD EPYC 9755).", "LDA single points in our DFT code, with a search for lower electronic states (96 atoms): 2,174 s on 8 vCPUs (AMD EPYC 9755).", "HSE06 single points in our DFT code, with a search for lower electronic states (96 atoms): 238 s on one H100.", "r²SCAN+rVV10 single points in our DFT code, with a search for lower electronic states and Berry phases (96 atoms): 3,809 s on 8 vCPUs (AMD EPYC 9755).", "r²SCAN single points in our DFT code, with a search for lower electronic states and Berry phases (96 atoms): 3,504 s on 8 vCPUs (AMD EPYC 9755).", "PBEsol single points in our DFT code, with a search for lower electronic states and Berry phases (96 atoms): 1,978 s on 8 vCPUs (AMD EPYC 9755).", "LDA single points in our DFT code, with a search for lower electronic states and Berry phases (96 atoms): 3,512 s on 8 vCPUs (Intel Xeon Platinum 8488C)."]}